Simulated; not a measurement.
{"formula": "KLiHfF6", "space_group": "P-31c", "property": "spin–orbit splittings at the band edges", "method": {"name": "r²SCAN with spin–orbit coupling", "program": "dft", "known_error": "In our tests on 11 semiconductors with no atom heavier than tellurium, r²SCAN's split-off energies were typically 5% under the measured ones (in Carrier and Wei, arXiv:cond-mat/0403409), while its gaps are usually too narrow, and its spin splittings have had only one test against measurement (Sakano et al., arXiv:1205.3005)."}, "notes": ["The bands, and so the gap, were made self-consistent with spin–orbit coupling, with no atom moved.", "The crystal has an inversion, which with time reversal keeps every level twofold, so no band's spins are split.", "The remaining notes are on the crystal's structure and ground state.", "The gap of a halide in r²SCAN is typically 25 to 35% too narrow, by our tests."], "values": {"r²SCAN_gap_without_the_coupling_eV": 8.43, "r²SCAN_gap_with_the_coupling_eV": 8.43, "valence_top_at": "M", "conduction_bottom_at": "Γ", "valence_spin_splitting_meV": 0, "valence_spin_splitting_coefficient_α_eV_Å": 0, "conduction_spin_splitting_meV": 0, "conduction_spin_splitting_coefficient_α_eV_Å": 0}, "structure": {"cell": {"a": 5.361, "c": 11.434}, "sites": [["K", "2b", 0, 0, 0], ["Li", "2c", "1/3", "2/3", 0.25], ["Hf", "2d", "2/3", "1/3", 0.25], ["F", "12i", 0.0048, 0.3788, 0.6523]], "relaxed_in": "r²SCAN", "starting_structure": "a calculated one from the Alexandria database"}, "ground_state": {"method": "r²SCAN", "program": "dft", "energy_above_hull_meV_per_atom": 31, "magnetic_order": "none"}, "notes_on_the_results": {"notes": ["Without the coupling, neither edge is a threefold level that lies clear of the other bands, so no split-off energy is given."]}, "run_times": {"this_property": ["r²SCAN+SOC single point with band energies (18 atoms, 48 k-points, with a search for the band edges over many further k-points): 9 s on 16 vCPUs (AMD EPYC)."]}}